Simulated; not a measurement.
{"formula": "WFeSi", "space_group": "Pnma", "property": "Bader charges", "method": {"name": "r²SCAN, with Bader's analysis of the density", "program": "our DFT code", "known_error": "In our tests on over 100 crystals, our DFT code's and VASP's mean charges of an element differed by 0.01 e in the median, and by about 0.3 e at most, in perchlorates, where our DFT code's match a calculation with all the electrons."}, "notes": ["A Bader charge is not an oxidation state: in a salt it's usually smaller, and in an alloy it also counts how the atoms share the space.", "Our own script averages the atoms' charges, and gives any maximum of the density on a bond between two like atoms of a non-metal or metalloid to those atoms.", "Electrons between the atoms, as in an electride, count as an atom's unless the density has a maximum there.", "The values leave out spin–orbit coupling.", "The remaining notes are on the crystal's structure and ground state.", "r²SCAN puts the magnetic metals Cr, Fe and Co too low in energy beside many of their compounds, so one that has been made can seem unstable, most of all where that element is among its competing phases.", "r²SCAN can give a metal moments that are too large, or that the real one lacks, and can choose the wrong order."], "structure": {"cell": {"a": 6.239, "b": 3.398, "c": 7.278}, "sites": [["W", "4c", 0.0315, 0.25, 0.1635], ["Fe", "4c", 0.1389, 0.25, 0.5625], ["Si", "4c", 0.2679, 0.25, 0.8658]], "relaxed_in": "r²SCAN", "starting_structure": "a calculated one from the Open Quantum Materials Database"}, "values": {"mean_charges_e": {"W": 0.5, "Fe": -0.02, "Si": -0.47}, "mean_basin_volumes_Å3": {"W": 15.1, "Fe": 10.9, "Si": 12.6}}, "ground_state": {"method": "r²SCAN", "program": "our DFT code", "energy_above_hull_meV_per_atom": 94, "magnetic_order": "antiferromagnetic"}, "notes_on_the_results": {"notes": ["The remaining notes are on the crystal's structure and ground state.", "The crystal lies 94 meV per atom above another structure of this formula, one from our own calculations in space group Cmcm."]}, "run_times": {"this_property": ["Our DFT code, r²SCAN single point with Bader charges (12 atoms, 600 k-points, spin-polarised): 72 s on 16 vCPUs (AMD EPYC)."]}}